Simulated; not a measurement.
{"formula": "Cu5Ag4", "space_group": "I4/mmm", "property": "relaxed structure and formation energy", "method": {"name": "r²SCAN", "program": "dft", "known_error": "On alloys and other crystals with few anions or none in our tests, it missed measured formation enthalpies by 0.05 eV per atom and volumes by 1.5% on average. Its competing phases and elements may have used any of our builds. Put on one zero, their energies agreed within 0.13 meV per atom in nine of ten, but about one magnetic run in fifty ended in another state."}, "notes": ["The hull is built from a list of measured and predicted phases of these elements, in the same method. Most of those were relaxed by a learned potential and then loosely by DFT, which in a few left the potential's cell as it was.", "In our tests the cohesive energies of 22 transition metals missed by 0.4 eV per atom on average, and a compound carries its elements' errors in proportion.", "The states at the Fermi level are averaged over about 0.1 eV.", "A label such as Cu1 counts that element's sites, in the structure's order.", "The formation energy is relative to fcc Cu and fcc Ag.", "Our list of phases has no other structure of this formula, so none was compared."], "values": {"formation_energy_eV_per_atom": 0.047, "energy_above_hull_meV_per_atom": 47, "cohesive_energy_eV_per_atom": 3.39, "band_gap_eV": 0.0, "states_at_fermi_level_per_eV_per_atom": 0.29, "unenhanced_sommerfeld_coefficient_mJ_per_K2_per_mol_of_atoms": 0.69, "density_g_per_cm3": 9.83, "volume_Å3_per_atom": 14.06, "magnetic_order": "none", "dimensions_of_bonding": 3, "is_polar": false, "nearest_neighbours_Å": {"Cu–Cu": 2.46, "Cu–Ag": 2.69, "Ag–Ag": 2.88}, "neighbours": {"Cu1": "14 Cu (8 at 2.46, 2 at 2.76 and 4 at 2.88 Å)", "Cu2": "9 Cu (4 at 2.46, 1 at 2.76 and 4 at 2.88 Å) and 4 Ag at 2.69 Å", "Cu3": "13 Cu (8 at 2.46, 1 at 2.77 and 4 at 2.88 Å)", "Ag1": "12 Ag (4 at 2.88, 4 at 2.90 and 4 at 2.91 Å) [cuboctahedron]", "Ag2": "4 Cu at 2.69 Å and 8 Ag (4 at 2.88 and 4 at 2.91 Å)"}, "lowest_mixture_of_other_formulas": [{"formula": "Cu", "share_of_atoms": 0.556}, {"formula": "Ag", "share_of_atoms": 0.444}], "energy_above_that_mixture_meV_per_atom": 47}, "structure": {"cell": {"a": 2.882, "c": 30.465}, "sites": [["Cu", "2a", 0, 0, 0], ["Cu", "4e", 0, 0, 0.0906], ["Cu", "4e", 0, 0, 0.4546], ["Ag", "4e", 0, 0, 0.2161], ["Ag", "4e", 0, 0, 0.3519]], "relaxed_in": "r²SCAN", "before_relaxation": {"source": "a calculated one from the Open Quantum Materials Database", "space_group": "Immm", "cell": {"a": 2.871, "b": 3.287, "c": 27.795}, "sites": [["Cu", "2a", 0, 0, 0], ["Cu", "4i", 0, 0, 0.0919], ["Cu", "4i", 0, 0, 0.4535], ["Ag", "4i", 0, 0, 0.2163], ["Ag", "4i", 0, 0, 0.3513]]}}, "notes_on_the_results": {"notes": ["DFT reaches this structure both by itself and after a learned potential has taken the relaxation's first steps. No distortion of lower symmetry was looked for, except any that an order of spins or orbitals brings, so the crystal may be unstable against one.", "The crystal's relaxation began in space group Immm with 9 atoms in the primitive cell, and ended within 0.03 Å of the higher symmetry of space group I4/mmm.", "No lower state came from starting with parallel spins."]}, "run_times": {"relaxation_and_ground_state": ["The learned potential PET-MAD, first guess at the structure, which DFT may not use (9 atoms): 12 s on 4 vCPUs (AMD EPYC).", "r²SCAN single point, 5 runs (9 atoms): from 21 s (288 k-points, light settings) to 37 s (288 k-points, spin-polarised, light settings) on 4 vCPUs (Intel Xeon), summing to 2.2 min.", "r²SCAN relaxation, 2 runs (9 atoms): 20 s (320 k-points, 10 steps) and 24 s (676 k-points, 4 steps) on 16 vCPUs (Intel Xeon).", "r²SCAN relaxation, 2 runs (9 atoms): 22 s (121 k-points, 4 steps) and 37 s (144 k-points, 8 steps) on 4 vCPUs (Intel Xeon).", "r²SCAN single point with band energies (9 atoms, 400 k-points, bands at 354 k-points): 8 s on 16 vCPUs (AMD EPYC).", "Together these used 28 vCPU-minutes."]}}